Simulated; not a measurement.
{"formula": "AsSeI", "space_group": "P2_1/c", "property": "the gap in a hybrid whose exact exchange follows the crystal's screening at every distance", "method": {"name": "a range-separated dielectric-dependent hybrid, starting from the crystal as relaxed in r²SCAN+rVV10", "program": "dft", "run_in": "DD-RSH-CAM with spin–orbit coupling", "in_general": "DD-RSH-CAM (Chen et al., 2018, Phys. Rev. Materials 2, 073803) has full exact exchange at short range, and at long range a share 1/ε∞, by r²SCAN. Elements beyond Ni bring spin–orbit coupling, except beside some lanthanides. Zero-point motion is omitted. On 37 semiconductors without O or Cu, at measured cells, its mean error was 0.16 eV, and plain HSE06's 0.22. Many oxides' gaps are 0.5 to 1 eV too wide. The DFT code gives the permittivity, the screening and the levels. Our own scripts fit the range, and find the band edges, taking levels between the k-mesh's points from a like hybrid of shorter range."}, "caution": "Some of these results are doubtful; see the notes after them.", "structure": {"cell": {"a": 8.903, "b": 4.097, "c": 13.001, "beta": 130.51}, "sites": [["As", "4e", 0.2207, 0.1269, 0.3616], ["Se", "4e", 0.0882, 0.5458, 0.1853], ["I", "4e", 0.3587, -0.0036, 0.0808]], "relaxed_in": "r²SCAN+rVV10", "starting_structure": "a measured one from the Crystallography Open Database"}, "values": {"band_gap_by_DD-RSH-CAM_in_eV": 2.15, "excess_of_the_least_direct_gap_over_the_band_gap_by_DD-RSH-CAM_in_eV": 0.05, "electronic_permittivity_by_r²SCAN": 8.76, "inverse_range_of_the_screening_in_Å⁻¹": 1.18}, "notes_on_the_results": {"notes": ["The DFT code calculated the crystal as relaxed in r²SCAN+rVV10, with no atom moved, and made its orbitals self-consistent in the dielectric-dependent hybrid DD-RSH-CAM. Here its share of exact exchange falls from 100% at short range to 11.4% at long range, and the rest is PBE's. The share is half way down when two electrons are 0.40 Å apart.", "The share at long range is the inverse of the electronic permittivity, which by perturbation theory in r²SCAN is 8.76, the mean of the principal values 5.77, 9.56 and 10.95. One share is a rough description of screening that differs so much by direction.", "The inverse range, μ = 1.18 Å⁻¹, is fitted to the screening, as calculated at 1488 wavevectors in the random-phase approximation on r²SCAN's bands.", "Band gap in DD-RSH-CAM, with spin–orbit coupling: 2.15 eV, indirect, from Γ to a point near k = (0.52, 0, −0.09). The least direct gap is 2.20 eV, at a point near k = (0.52, 0, −0.09). Without the coupling the band gap is 2.20 eV. The change that the coupling makes was found on a coarser k-mesh. Here k is in the reciprocal axes of the conventional cell."]}, "run_times": {"this_calculation": ["r²SCAN DFPT permittivity and Born charges with their ground state (12 atoms, 40 k-points, 432-point k-mesh for the field's response in a reduced basis): 12 min on 16 vCPUs (Intel Xeon).", "RPA@r²SCAN dielectric matrix at one q-point with its ground state (12 atoms, 2 k-points, 1,504 empty bands, 150 eV screening cutoff): 28 s on 16 vCPUs (AMD EPYC).", "DD-RSH-CAM single point, 2 runs (12 atoms): 57 s (18 k-points) and 1.7 min (30 k-points) on 16 vCPUs (AMD EPYC).", "DD-RSH-CAM's screened stand-in single point with band energies, 2 runs (12 atoms, bands at 3 k-points): 63 s (18 k-points) and 2.3 min (30 k-points) on 16 vCPUs (AMD EPYC).", "r²SCAN+SOC single point with band energies (12 atoms, 16 k-points, with a search for the band edges over many further k-points): 12 min on 16 vCPUs (AMD EPYC).", "DD-RSH-CAM+SOC single point (12 atoms, 18 k-points): 8.1 min on 16 vCPUs (AMD EPYC).", "DD-RSH-CAM's screened stand-in+SOC single point with band energies (12 atoms, 18 k-points, bands at 3 k-points): 6.5 min on 32 vCPUs (AMD EPYC).", "Together these used 14 vCPU-hours."]}}